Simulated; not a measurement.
{"formula": "Ba3Sr9Al4O16F4", "space_group": "P422", "property": "refractive index and optical absorption", "method": {"name": "r²SCAN by independent particles, moved to HSE06's gap, without excitons, local fields, phonons or spin–orbit coupling", "program": "dft", "known_error": "In our tests on 54 crystals with direct gaps over 1.2 eV, it missed the refractive index measured below the gap by 3% on average, while Abbe numbers were about a quarter too high, and absorption near the edge was often only half the measured."}, "notes": ["The onsets share the error of HSE06's gap. In our tests on 19 crystals other than halides to which it gave over 6 eV, HSE06 missed the measured gap, mostly an edge of absorption, by 0.65 eV on average, and was usually too narrow.", "The remaining notes are on the crystal's structure and ground state.", "The gap in r²SCAN is typically 20 to 30% too narrow, by our tests."], "values": {"refractive_index_at_long_wavelengths": 1.77, "electronic_permittivity": 3.15, "refractive_index_at_589_nm": 1.8, "refractive_index_at_589_nm_by_polarisation": {"across c": 1.8, "along c": 1.78}, "birefringence_at_long_wavelengths": 0.015, "birefringence_at_589_nm": 0.017, "abbe_number": 52, "onset_of_direct_absorption_at_1_per_μm_eV": 6.51, "onset_above_band_gap_eV": 0.46, "onset_of_direct_absorption_at_10_per_μm_eV": 7.07, "direct_absorption_at_589_nm_per_μm": 0, "efficiency_of_an_ideal_solar_cell_0.5_μm_thick_by_direct_absorption_percent": 0.0}, "structure": {"cell": {"a": 6.868, "c": 11.187}, "sites": [["Ba", "1a", 0, 0, 0], ["Ba", "1b", 0, 0, 0.5], ["Ba", "1c", 0.5, 0.5, 0], ["Sr", "1d", 0.5, 0.5, 0.5], ["Sr", "8p", 0.1694, 0.3322, 0.2512], ["Al", "2e", 0.5, 0, 0], ["Al", "2f", 0.5, 0, 0.5], ["O", "8p", 0.1396, 0.3616, 0.8963], ["O", "8p", 0.1429, 0.3633, 0.6024], ["F", "2g", 0, 0, 0.2515], ["F", "2h", 0.5, 0.5, 0.2567]], "relaxed_in": "r²SCAN", "starting_structure": "a calculated one from the Materials Project"}, "ground_state": {"method": "r²SCAN", "program": "dft", "energy_above_hull_meV_per_atom": 0, "magnetic_order": "none"}, "notes_on_the_results": {"notes": ["Every transition is moved up by 0.94 eV, which makes the least direct gap 6.19 eV, as in HSE06. The band gap in HSE06 is 6.06 eV, and without phonons nothing is absorbed between the two.", "The transition across r²SCAN's least direct gap, at M, is forbidden or nearly so: its Kane energy 2|p|²/m is under 0.01 eV. The first transition at that point whose mean Kane energy is 1 eV or more lies 0.53 eV higher.", "Direct absorption that is under 1 per μm, but can still matter in a thick piece, begins at the least direct gap of 6.19 eV.", "The polarisations' onsets lie close together: their spread, from where one reaches 1 per μm to where all do, is 0.03 eV.", "Up to 13 eV, the mean ε₂, smoothed, has peaks of 4.8 at 9.1 eV and 3.0 at 12.3 eV."]}, "run_times": {"this_property": ["HSE06 single point with band energies (36 atoms, 18 k-points, bands at 4 k-points): 61 s on 16 vCPUs (AMD EPYC).", "r²SCAN single point with independent-particle optics, 2 runs (36 atoms, 36 k-points): 53 s (1 k-point for the optics, 129 empty bands) and 18 min (171 empty bands) on 4 vCPUs (AMD EPYC).", "Together these used 94 vCPU-minutes."]}}